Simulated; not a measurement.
{"formula": "UPt2Ge2", "space_group": "P4/nmm", "property": "altermagnetism and spin splitting", "method": {"name": "r²SCAN", "program": "dft", "known_error": "Its classing of a given order agreed with a second analysis for all 137 antiferromagnets in our tests, so it is as sure as the calculated order and structure."}, "notes": ["These values belong to the calculated collinear order, which may well not be the real one, and another order would have others.", "The values leave out spin–orbit coupling.", "The remaining notes are on the crystal's structure and ground state.", "A partly filled 5f shell has several states in r²SCAN, and a calculation can end in one that is up to 0.1 eV per atom above the lowest, with another gap and another ranking of the magnetic orders. In our tests, r²SCAN's volumes for metals with moments on uranium ran from 4% too small to 7% too large.", "The moments on uranium are the spins alone, without the orbital moment, which opposes the spin and is usually as large or larger. The real moments on uranium, and their order, may be quite different, and in many such metals they vanish.", "DFT can miss strong correlation in the 5f bands of uranium, so the real states at the Fermi level may be quite different.", "r²SCAN can give a metal moments that are too large, or that the real one lacks, and can choose the wrong order."], "caution": "The crystal's structure or ground state is in some doubt; see the notes after the results.", "values": {"is_altermagnet": false, "largest_spin_moment_within_a_sphere_μB": 2.57}, "structure": {"origin_choice": 2, "cell": {"a": 4.388, "c": 9.754}, "sites": [["U", "2c", 0.25, 0.25, 0.2507], ["Pt", "2a", 0.75, 0.25, 0], ["Pt", "2c", 0.25, 0.25, 0.6202], ["Ge", "2b", 0.75, 0.25, 0.5], ["Ge", "2c", 0.25, 0.25, 0.8694]], "relaxed_in": "r²SCAN", "starting_structure": "a calculated one from the Materials Project"}, "ground_state": {"method": "r²SCAN", "program": "dft", "energy_above_hull_meV_per_atom": 12, "magnetic_order": "antiferromagnetic"}, "notes_on_the_results": {"notes": ["In the calculated order, spins are opposed in all of the U–U pairs at 4.39 Å and in half at 5.77 Å. The real crystal's pattern can be another.", "It isn't an altermagnet, since a translation takes one spin's atoms to the other's, which makes the two spins' bands the same at every k-point. None of the orders that were searched is one.", "The remaining notes are on the crystal's structure and ground state.", "The crystal lies 12 meV per atom above another structure of this formula, one from our own calculations in space group P2_1/c.", "In its magnetic order, a distortion strains the crystal by up to 0.5%, which is averaged out in the structure that is given."]}}